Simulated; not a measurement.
{"formula": "YAgSe2", "space_group": "P2_12_12_1", "property": "effective masses", "method": {"name": "r²SCAN without spin–orbit coupling or phonons, as the bare bands' conductivity masses, averaged over each edge's carriers at 300 K", "program": "The DFT code and BoltzTraP2 26.3.1", "known_error": "In our tests against HSE06 with spin–orbit coupling, r²SCAN's mean masses were 8% off for the electrons of 12 semiconductors and 13% off for the holes of nine, which were mostly too light."}, "notes": ["A carrier's mass is the harmonic mean over directions.", "The distance to the next band is the least at one k-point, among the states within 0.1 eV of the edge.", "The remaining notes are on the crystal's structure and ground state.", "A real form can lie above another if it is made at high pressure or temperature. DFT can also misrank two forms, as r²SCAN puts rutile above anatase, and hcp Co above bcc.", "r²SCAN puts Cu's and Ag's filled d levels too high, so such a compound's gap is typically 0.6 to 1.1 eV too narrow, and can close."], "values": {"electron_mass_mₑ": 0.98, "electron_masses_by_direction_mₑ": {"along a": 0.48, "along b": 1.5, "along c": 3.5}, "electron_density_of_states_mass_mₑ": 1.6, "effective_density_of_conduction_states_at_300_K_per_cm3": 5.2e+19, "conduction_bottom_at": "Γ", "distance_to_the_next_conduction_band_eV": 0.0, "hole_mass_mₑ": 0.6, "hole_masses_by_direction_mₑ": {"along b": 0.46, "along c": 0.61, "along a": 0.85}, "hole_density_of_states_mass_mₑ": 0.6, "effective_density_of_valence_states_at_300_K_per_cm3": 1.2e+19, "valence_top_at": "Γ", "distance_to_the_next_valence_band_eV": 0.26}, "structure": {"cell": {"a": 4.243, "b": 6.821, "c": 13.787}, "sites": [["Ag", "4a", 0.005, 0.2051, 0.3743], ["Y", "4a", 0.2302, 0.7055, 0.3725], ["Se", "4a", 0.2305, 0.5905, 0.7262], ["Se", "4a", 0.2349, 0.991, 0.5258]], "relaxed_in": "r²SCAN", "starting_structure": "a calculated one from the Materials Project"}, "ground_state": {"method": "r²SCAN", "program": "dft", "energy_above_hull_meV_per_atom": 10, "magnetic_order": "none"}, "notes_on_the_results": {"notes": ["The remaining notes are on the crystal's structure and ground state.", "The crystal lies 10 meV per atom above another structure of this formula, one built by analogy with a form of YAgTe₂, in space group P-42_1m."]}, "run_times": {"this_property": ["r²SCAN single point with band energies, 6 runs (16 atoms, 24 k-points): from 20 s (bands at 36 k-points) to 76 s (bands at 320 k-points) on 16 vCPUs, summing to 4.8 min.", "r²SCAN single point with band energies (16 atoms, 24 k-points, bands at 1 k-point): 20 s on 4 vCPUs (AMD EPYC).", "BoltzTraP2, band interpolation and Boltzmann transport (16 atoms, 7 bands, 470 irreducible k-points): 16 s on 4 vCPUs (AMD EPYC).", "Together these used 80 vCPU-minutes."]}}